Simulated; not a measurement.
{"step": "CH2C(CH)O* → CHC(CH)O* + H*", "face": "RuAl(110)", "about": "Part of a network of reactions for the thermal atomic layer deposition of RuAl on itself. The slab was cut from the crystal at rev-vdW-DF2's lattice (a = 2.993 Å), and is 6.3 Å thick, with its lowest 50% of atoms held and Al and Ru outermost. In rev-vdW-DF2 its surface energy is 42% above that of the lowest face that was tried, (100), at chemical potentials midway between those of the film's equilibria with its two neighbouring solids. In rev-vdW-DF2's tests of this slab with Cl, CO and an adatom, a finer k-mesh than the energies' moved an energy of adsorption by up to 0.007 eV (0.4%), a wider cell (where the site was the same) by 0.01 eV (0.6%), and more held layers by 0.05 eV (2.7%), where the percentages are of those energies' mean size. The clean slab has no moment in rev-vdW-DF2, but r²SCAN+rVV10 has a magnetic state that is 1 meV an atom lower, which isn't used.", "method": "Plane-wave PAW DFT in our DFT code. rev-vdW-DF2 made the structures and vibrations, from starts that learned potentials proposed, and r²SCAN+rVV10, optB88-vdW and RPBE are single points on those structures. optB88-vdW is close kin to rev-vdW-DF2, so their agreement shows little, and RPBE has no dispersion, so it binds large fragments too weakly. A star marks what is adsorbed. Each fragment is alone in its cell on a clean face, where a film that grows is crowded and rough. Energies are electronic, with no zero-point energy unless they say so. The slab is Al32Ru32, with its lowest 32 atoms held, in a cell of 1.01 nm² by 22.5 Å, with a dipole correction. Its k-mesh is 2×2 shifted for structures and 3×3 for energies, which are extrapolated from a Gaussian smearing of 0.2 eV. Each energy had a search for lower electronic states. rev-vdW-DF2's also tested for a magnet, and the other methods have spin only where it found one. Wavenumbers are with the slab held still, so by the reduced mass the stretch of a bond to one of its atoms is too low, by up to about half where that atom is much the lighter. Reactants and products are each at their lowest found, and apart, from runs that aren't among those timed here. Atoms count as bonded within 1.22 times the sum of their covalent radii plus 0.1 Å, and hollows of different stacking aren't told apart.", "search": "The learned potential PET-MAD began 18 scans and 40 guesses with the bonds half made, and refined the lowest, which it also tried at 24 other places. Another learned potential climbed from 32 copies of the lowest tops. DFT tried 1 of the lowest paths, and a lower one may exist. Moves between sites and conformers are taken to be faster than the step. One calculator jumped between all these structures, which is the likely cause of any warning on its trajectory's energy.", "known_errors": ["Against 15 barriers of small molecules on Ru, Rh, Ir and NiAl, derived from measurements (three are those of functionals that match molecular beams, one of them RPBE), the mean absolute error was 0.41 eV (46% of the mean size) in rev-vdW-DF2, 0.50 (55%) in r²SCAN+rVV10, 0.35 (39%) in optB88-vdW and 0.16 (18%) in RPBE. On average rev-vdW-DF2 put the 7 from the gas 0.56 eV (77%) too low, the 5 splittings on the surface 0.29 eV (31%) too low and the 3 recombinations 0.28 eV (22%) too high. In rev-vdW-DF2, 29 differences between them of over 0.2 eV (0.87 on average) were 58% off, and 86% had the right sign. So rev-vdW-DF2 missed our pass mark (0.2 eV and 25%, with differences under 50% off and 85% right in sign). RPBE met it. Trends between faces are barely tested. No measured case had a halogen, a precursor or a large ligand, or was on Mo or a silicide.", "A random 162 steps were searched again on PET-MAD alone, about three times as hard and from another seed. In rev-vdW-DF2 its top was over 0.1 eV lower (about 14% of a typical barrier) in 24, and that much higher in 11. Only 10 of the lower ones were converged saddles that lead to the products, and those were at most 0.5 eV lower.", "As a test of the program alone, VASP made r²SCAN+rVV10 single points on the same structures for 1099 steps of smaller fragments without spin. Its barriers differed from our DFT code's by a mean 0.004 eV (0.6% of their mean size), and by at most 0.03."], "outcome": "The top is a saddle that was converged on DFT's forces, with a negative curvature along its mode. DFT relaxations from its two sides gave the structures before and after it. Those could stop at 0.05 eV/Å, so either may be a shelf and no true minimum.", "top_above_the_reactants_eV": {"rev-vdW-DF2": 1.07, "r²SCAN+rVV10": 1.0, "optB88-vdW": 1.15, "RPBE": 1.26, "range": "0.26 eV, 23% of their mean size (0.15 eV without RPBE)"}, "reaction_energy_eV": {"rev-vdW-DF2": 0.39, "r²SCAN+rVV10": 0.25, "optB88-vdW": 0.49, "RPBE": 0.29, "range": "0.24 eV, 68% of their mean size (0.24 eV without RPBE)", "signs": "agree"}, "rates": {"about": "By transition-state theory, at kT/h over the highest in free energy of the top and the two sides, with no tunnelling, diffusion or count of equivalent paths. Where two fragments meet, a constant is per site, and is to be multiplied by both coverages. The adsorbate's atoms vibrate harmonically on a rigid slab, with imaginary modes and those under 50 cm⁻¹ raised to that, which understates the entropy of what is loosely bound.", "°C": [200, 300, 400], "forward": {"rev-vdW-DF2_zero_point_change_to_the_top_eV": -0.18, "rev-vdW-DF2_prefactor_over_the_top_at_300_°C_per_s": "4.1e+12", "log10_rate_constant_per_s": {"rev-vdW-DF2": [3.1, 4.8, 6.0], "r²SCAN+rVV10": [3.8, 5.4, 6.5], "optB88-vdW": [2.2, 4.1, 5.4], "RPBE": [1.0, 3.1, 4.6], "range": [2.8, 2.3, 1.9], "range_without_RPBE": [1.6, 1.3, 1.1]}}, "backward": {"rev-vdW-DF2_zero_point_change_to_the_top_eV": 0.02, "rev-vdW-DF2_prefactor_over_the_top_at_300_°C_per_s": "1.9e+12", "log10_rate_constant_per_s": {"rev-vdW-DF2": [4.8, 6.1, 7.0], "r²SCAN+rVV10": [4.1, 5.5, 6.5], "optB88-vdW": [5.0, 6.3, 7.2], "RPBE": [1.7, 3.5, 4.8], "range": [3.3, 2.8, 2.4], "range_without_RPBE": [0.9, 0.8, 0.7]}}}, "in_rev-vdW-DF2": {"apart": {"CH2C(CH)O*": "C to 1 Al and 2 Ru; C to 1 Al and 1 Ru; C to 1 Ru; O to 1 Al", "CHC(CH)O*": "C to 1 Al and 2 Ru (×2); C to 1 Al", "H*": "H to 2 Ru"}, "along_the_path": {"before": {"eV_against_the_top_on_the_structures_mesh": -0.65, "parting_C4–H5_Å": 1.1, "bonded": "C to 1 Al and 2 Ru; C to 1 Ru (×2); O to 1 Al and 1 Ru"}, "top": {"eV_against_the_top_on_the_structures_mesh": 0.0, "parting_C4–H5_Å": 1.63, "bonded": "C to 1 Al and 1 Ru (×2); C to 2 Ru; H to 1 Ru; O to 1 Al and 1 Ru"}, "after": {"eV_against_the_top_on_the_structures_mesh": -0.54, "parting_C4–H5_Å": 3.14, "bonded": "C to 1 Al and 1 Ru (×2); C to 2 Ru; H to 2 Ru; O to 1 Al and 1 Ru"}}, "at_the_top": {"bonds_to_the_slab_Å": {"C1–Al(s)": [2.04], "C1–Ru(s)": [2.17], "C3–Ru(s)": [2.2], "C3–Al(s)": [2.43], "C4–Ru(s)": [2.11, 2.16], "H5–Ru(s)": [1.68], "O7–Al(s)": [1.83], "O7–Ru(s)": [2.39]}, "own_bonds_Å": {"C1–H2": 1.1, "C1–C3": 1.44, "C3–C4": 1.47, "C4–H6": 1.1, "C3–O7": 1.38}, "bader_charge_e": -1.77, "bader_charges_e": {"C1": -0.72, "H2": 0.06, "C3": 0.42, "C4": -0.29, "H5": -0.06, "H6": 0.06, "O7": -1.25}, "work_function_eV": {"clean": 4.91, "with_it": 4.76}, "d_band_centre_of_the_bonded_atoms_when_clean_eV": -0.83, "largest_move_of_a_slab_atom_Å": 0.24, "wavenumbers_cm-1": "846i 179 213 333 401 410 414 505 551 581 607 673 795 821 987 1065 1148 1206 1759 3014 3019", "structure_Å": "C1 0.00 0.00 1.63; H2 0.24 -0.77 2.37; C3 0.58 1.31 1.73; C4 2.04 1.45 1.68; H5 2.55 3.00 1.73; H6 2.62 0.96 2.47; O7 -0.19 2.43 1.47; Al(s) -1.32 0.23 0.08; Ru(s) 1.50 0.20 0.07; Al(s) 0.57 2.86 -0.15; Ru(s) 3.08 2.61 0.19; Ru(s) -2.05 2.73 0.00"}}, "run_times": ["a search for a fragment's poses with the learned potential PET-MAD (71 atoms): 218 s on 16 vCPUs (AMD EPYC).", "a search for a step's saddles with the learned potential PET-MAD (71 atoms): 580 s on 16 vCPUs (Intel Xeon).", "rev-vdW-DF2 search for a saddle and its ends in our DFT code, with the learned potential PET-MAD choosing the steps (71 atoms): 918 s on 16 vCPUs (AMD EPYC).", "rev-vdW-DF2 relaxation of a slab in our DFT code (64 atoms): 22 s on 16 vCPUs (AMD EPYC).", "rev-vdW-DF2 single point on a slab in our DFT code, with a search for lower electronic states, 3 runs (64 to 71 atoms): 40 to 566 s each on 16 vCPUs (Intel Xeon).", "r²SCAN+rVV10 single point on a slab in our DFT code, with a search for lower electronic states, 2 runs (64 to 71 atoms): 60 to 91 s each on 16 vCPUs (AMD EPYC).", "optB88-vdW single point on a slab in our DFT code, with a search for lower electronic states, 2 runs (64 to 71 atoms): 24 to 61 s each on 16 vCPUs (AMD EPYC, Intel Xeon).", "RPBE single point on a slab in our DFT code, with a search for lower electronic states, 2 runs (64 to 71 atoms): 22 to 26 s each on 16 vCPUs (AMD EPYC, Intel Xeon).", "searches for saddles and their ends with a learned potential, and not DFT (71 atoms): 17 s on one shared H100.", "rev-vdW-DF2 force constants of an adsorbate by finite differences in our DFT code, 2 runs (71 atoms): 278 to 450 s each on 16 vCPUs (Intel Xeon)."]}